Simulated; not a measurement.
{"formula": "MnGaBr2F", "space_group": "P4/mmm", "property": "magnetic ground state among collinear orders", "method": {"name": "r²SCAN+U (U = 1.7 eV on Mn)", "program": "dft", "known_error": "On oxides and halides with a U in our tests, it told rightly whether a magnet has a net moment or is an antiferromagnet in 158 of 184, missed measured ordered moments by 0.3 μB on average, and gave an order to 10 of 11 that really have none. Its competing phases and elements may have used any of our builds. Put on one zero, their energies agreed within 0.13 meV per atom in nine of ten, but about one magnetic run in fifty ended in another state."}, "notes": ["The moments are spins alone, and a site's is that within a sphere whose radius is about 0.4 of its atom's shortest bond.", "In our tests on five chlorides and bromides, the gap in r²SCAN with a U was up to 1.5 eV too narrow. We have tested no fluoride, whose gap may be several eV too narrow."], "caution": "Some of these results are doubtful; see the notes after them.", "structure": {"cell": {"a": 5.437, "c": 3.992}, "sites": [["Mn", "1a", 0, 0, 0], ["Ga", "1d", 0.5, 0.5, 0.5], ["Br", "2f", 0, 0.5, 0], ["F", "1b", 0, 0, 0.5]], "relaxed_in": "r²SCAN+U (U = 1.7 eV on Mn)", "starting_structure": "a calculated one from the Alexandria database"}, "values": {"magnetic_order": "antiferromagnetic", "kind_of_order_is_decided_in_this_method": true, "net_moment_μB_per_formula_unit": 0.0, "site_moments_μB": {"Mn": [4.05, -4.05]}, "list_of_orders": [{"order": "the ground state's order (spins opposed in all of the Mn–Mn pairs at 4.00 Å and all at 5.45 Å)", "energy_meV_per_magnetic_atom": -41}, {"order": "spins opposed in none of the Mn–Mn pairs at 4.00 Å and all at 5.45 Å", "energy_meV_per_magnetic_atom": -35}, {"order": "spins opposed in all of the Mn–Mn pairs at 4.00 Å and half at 5.45 Å", "energy_meV_per_magnetic_atom": -27}, {"order": "spins opposed in none of the Mn–Mn pairs at 4.00 Å and half at 5.45 Å", "energy_meV_per_magnetic_atom": -18.5}, {"order": "parallel spins", "energy_meV_per_magnetic_atom": 0}]}, "ground_state": {"method": "r²SCAN+U", "program": "dft", "energy_above_hull_meV_per_atom": 128}, "notes_on_the_results": {"notes": ["By their coarse meshes of k-points, the list's energies can be several meV off.", "Spins are opposed in all of the Mn–Mn pairs at 3.99 Å and in all at 5.44 Å. The spins form alternating (111) layers, 2.8 Å apart. The pairs that Br or F bridges at over 140° are Mn–F–Mn at 3.99 Å (180°), all opposed; and Mn–Br–Mn at 5.44 Å (180°), all opposed.", "This is the lowest state found from six collinear starts. The list's distances and energies, per Mn, are from rougher runs with fewer k-points, on the structure relaxed from parallel spins. With the two compared states relaxed and with the full k-points, this state lies 41 meV per Mn below parallel spins. The list leaves out further states, from −10.3 up."]}}